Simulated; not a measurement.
{"formula": "BaSnSiS4", "space_group": "P2_1/m", "property": "spin–orbit splittings at the band edges", "method": {"name": "r²SCAN with spin–orbit coupling", "program": "dft", "known_error": "In our tests on 11 semiconductors with no atom heavier than tellurium, r²SCAN's split-off energies were typically 5% under the measured ones (in Carrier and Wei, arXiv:cond-mat/0403409), while its gaps are usually too narrow, and its spin splittings have had only one test against measurement (Sakano et al., arXiv:1205.3005)."}, "notes": ["The bands, and so the gap, were made self-consistent with spin–orbit coupling, with no atom moved.", "The crystal has an inversion, which with time reversal keeps every level twofold, so no band's spins are split.", "Coordinates of k are in the reciprocal axes of the conventional cell.", "The remaining notes are on the crystal's structure and ground state.", "The gap in r²SCAN+rVV10 is typically 20 to 30% too narrow, by our tests."], "values": {"r²SCAN_gap_without_the_coupling_eV": 2.1, "r²SCAN_gap_with_the_coupling_eV": 2.07, "valence_top_at": "zone-boundary point k = (0.5, 0, −0.5)", "conduction_bottom_at": "near k = (0.5, 0.33, 0)", "valence_spin_splitting_meV": 0, "valence_spin_splitting_coefficient_α_eV_Å": 0, "conduction_spin_splitting_meV": 0, "conduction_spin_splitting_coefficient_α_eV_Å": 0}, "structure": {"cell": {"a": 6.291, "b": 6.634, "c": 9.07, "beta": 112.49}, "sites": [["Ba", "2e", 0.1706, 0.25, 0.4129], ["Sn", "2e", 0.3008, 0.25, 1.0103], ["Si", "2e", 0.7104, 0.25, 0.7886], ["S", "2e", 0.9416, 0.25, 0.6711], ["S", "2e", 0.8967, 0.25, 0.0423], ["S", "4f", 0.5007, 0.0086, 0.2766]], "relaxed_in": "r²SCAN+rVV10", "starting_structure": "a calculated one from the Alexandria database"}, "ground_state": {"method": "r²SCAN+rVV10", "program": "dft", "energy_above_hull_meV_per_atom": 21, "magnetic_order": "none"}, "notes_on_the_results": {"notes": ["Without the coupling, neither edge is a threefold level that lies clear of the other bands, so no split-off energy is given."]}, "run_times": {"this_property": ["r²SCAN single point (14 atoms, 24 k-points): 13 s on 4 vCPUs (AMD EPYC).", "r²SCAN single point (14 atoms, 120 k-points): 5 s on 16 vCPUs (AMD EPYC).", "r²SCAN single point with band energies (14 atoms, 24 k-points, bands at 77 k-points): 14 s on 16 vCPUs (AMD EPYC).", "r²SCAN single point with band energies (14 atoms, 24 k-points, bands at 24 k-points): 23 s on 4 vCPUs (AMD EPYC).", "r²SCAN+SOC single point with band energies (14 atoms, 24 k-points, with a search for the band edges over many further k-points): 31 s on 16 vCPUs (AMD EPYC).", "Together these used 16 vCPU-minutes."]}}